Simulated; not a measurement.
{"formula": "LaAu10Zn2", "space_group": "Fmmm", "property": "optical response and colour of a metal", "method": {"name": "r²SCAN", "program": "dft", "known_error": "In our tests on 21 metals, its reflectance near 633 nm missed the measured one by 4 percentage points in the median, but by 19 to 28 in copper, TiN and AuAl₂, and in an earlier test by 38 in VN."}, "notes": ["The spectrum is that of independent particles, without local fields or spin–orbit coupling. The free electrons' damping isn't calculated, but taken as 0.1 eV. The transitions between bands are smeared by 0.1 eV, and their lifetimes, which would smooth peaks and dips, are left out.", "A reflectance is a flat surface's at normal incidence, and the colour is that of its mirror reflection in daylight. They and ε are means over polarisations. The film is free-standing and has that mean ε, and the sunlight is AM1.5G. The sphere is far smaller than the wavelength, and a value for a range is a mean over photon energy.", "r²SCAN puts the filled d bands of Au too high, so any transitions from them begin too low, in a true metal by some tenths of an eV. r²SCAN misplaces the f levels of La, so the transitions from or to them are unreliable.", "The lowest plasmon is taken as the first energy at which ε₁ rises through zero with an ε₂ under 2, or under 5 if that zero is sharp."], "values": {"unscreened_plasma_energy_of_free_electrons_eV": 4.33, "least_unscreened_plasma_energy_over_polarisations_eV": 3.97, "polarisation_of_plasmon_and_onset": "along c", "lowest_plasmon_eV": null, "interband_onset_eV": null, "reflectance_percent": {"450 nm": 51, "550 nm": 70, "633 nm": 73, "650 nm": 74}, "permittivity_at_633_nm": {"ε1": -16, "ε2": 16}, "interband_ε2": {"0.5 eV": 96, "0.75 eV": 80, "1 eV": 58, "1.25 eV": 46, "1.5 eV": 30, "2 eV": 15, "3 eV": 8.4, "5 eV": 5.8}, "plasmonic_quality_−ε1/ε2_at_633_nm": 1.0, "colour_CIELAB": {"L*": 87, "a*": -3, "b*": 15, "C*": 15}, "sunlight_absorbed_by_an_opaque_piece_percent": 30, "daylight_through_a_10_nm_film_percent": 31, "width_of_hyperbolic_range_eV": 0.0, "absorption_of_a_small_sphere_in_water_um2_per_um3": {"400 to 700 nm": 24, "700 to 1350 nm": 3.0}, "mean_interband_ε2_from_800_to_2500_nm": 60}, "structure": {"cell": {"a": 5.489, "b": 13.005, "c": 13.58}, "sites": [["La", "4a", 0, 0, 0], ["Au", "8e", 0.25, 0.25, 0], ["Au", "16m", 0, 0.1068, 0.3857], ["Au", "16m", 0, 0.1639, 0.1754], ["Zn", "8d", 0.25, 0, 0.25]], "relaxed_in": "r²SCAN", "starting_structure": "a calculated one from the Alexandria database"}, "ground_state": {"method": "r²SCAN", "program": "dft", "energy_above_hull_meV_per_atom": 21, "magnetic_order": "none"}, "notes_on_the_results": {"notes": ["The free electrons' plasma energy is 4.33 eV (4.0 along a, 4.4 along b and 4.6 along c). The plasmon is given for light polarised along c, where the crystal conducts best. That polarisation's ε₁ first rises through zero at 6.85 eV, but with an ε₂ of 3.0 that is too damped to count as a plasmon. With such a loss a zero counts only if its width is under a fifth of its energy, and this one's width is 6.76 eV. That polarisation has no plasmon up to 22 eV.", "Up to 8 eV, the mean ε₂ of the transitions between bands has a local peak of 8.9 at 3.2 eV. For light polarised along c, the ε₂ of the transitions between bands is already over 1 at 0.3 eV, the lowest energy that is looked at, so no onset is given.", "At 633 nm, depending on the polarisation, it reflects 72% along a, 73% along b and 75% along c, a contrast of 3 points.", "The absorption of a small sphere of it in water has no strong, clear peak between 0.5 and 5 eV, but rises to 86 μm² per μm³ by 5 eV. The sphere's plasmon needs ε₁ near −3.5 and a small ε₂.", "From 3.37 eV to 4.06 eV, ε₁ is negative for one polarisation and positive for another, and that is the widest of several such stretches. But to count as hyperbolic it has to be larger in size than ε₂ in both, and no such range is 0.05 eV wide. Within that stretch it comes nearest at 3.56 eV, where ε is −3.0 + 9.2i along a, 0.85 + 7.7i along b and −3.0 + 8.7i along c."]}, "run_times": {"this_property": ["r²SCAN single point with independent-particle optics (13 atoms, 256 k-points, 128-point k-mesh for the optics, 197 bands, k·p interpolation between the k-points): 2.9 min on 4 vCPUs (AMD EPYC)."]}}